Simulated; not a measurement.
{"formula": "CrV2S6", "space_group": "P2/c", "property": "magnetic ground state among collinear orders", "method": {"name": "r²SCAN+rVV10", "program": "dft", "known_error": "On insulators without a U in our tests, it told rightly whether a magnet has a net moment or is an antiferromagnet in 124 of 135, missed measured ordered moments by 0.4 μB on average, and gave an order to 9 of 22 that really have none. Its competing phases and elements may have used one too. Put on one zero, their energies agreed within 0.13 meV per atom in nine of ten, but about one magnetic run in fifty ended in another state."}, "notes": ["The moments are spins alone, and a site's is that within a sphere whose radius is about 0.4 of its atom's shortest bond.", "A label such as S1 counts that element's sites, in the structure's order."], "caution": "Some of these results are doubtful; see the notes after them.", "structure": {"cell": {"a": 7.074, "b": 3.262, "c": 15.059, "beta": 109.26}, "sites": [["Cr", "2e", 0, 0.2451, 0.25], ["V", "4g", 0.3294, 0.3303, 0.912], ["S", "4g", 0.0884, 0.2416, 0.4157], ["S", "4g", 0.2441, 0.2571, 0.7524], ["S", "4g", 0.4243, 0.2343, 0.0801]], "relaxed_in": "r²SCAN+rVV10", "starting_structure": "a calculated one from the Alexandria database"}, "values": {"magnetic_order": "antiferromagnetic", "kind_of_order_is_decided_in_this_method": true, "net_moment_μB_per_formula_unit": 0.0, "site_moments_μB": {"Cr": [2.39, -2.39], "V": [0.51, -0.51], "S1": [0.04, -0.04]}, "list_of_orders": [{"order": "spins opposed in none of the V–V pairs at 3.20 Å, all of the Cr–V pairs at 3.23 Å, none of the V–V pairs at 5.59 Å, none at 5.61 Å, all at 6.22 Å and all at 6.26 Å (0.8 μB on V)", "energy_meV_per_magnetic_atom": -3.4}, {"order": "parallel spins on Cr with V opposed (0.7 μB on V)", "energy_meV_per_magnetic_atom": 0}, {"order": "spins opposed in half of the V–V pairs at 3.20 Å, half of the Cr–V pairs at 3.23 Å, all of the V–V pairs at 5.59 Å, half at 5.61 Å, none at 6.22 Å and half at 6.26 Å", "energy_meV_per_magnetic_atom": 4.2}, {"order": "the ground state's order (spins opposed in half of the V–V pairs at 3.20 Å, half of the Cr–V pairs at 3.23 Å, none of the V–V pairs at 5.59 Å, half at 5.61 Å, none at 6.22 Å and half at 6.26 Å)", "energy_meV_per_magnetic_atom": 5.0}, {"order": "spins opposed in all of the V–V pairs at 3.20 Å, all of the Cr–V pairs at 3.23 Å, none of the V–V pairs at 5.59 Å, all at 5.61 Å, all at 6.22 Å and none at 6.26 Å (0.7 μB on V)", "energy_meV_per_magnetic_atom": 15.2}]}, "ground_state": {"method": "r²SCAN+rVV10", "program": "dft", "energy_above_hull_meV_per_atom": 61}, "notes_on_the_results": {"notes": ["By their coarse meshes of k-points, the list's energies can be several meV off.", "The crystal's relaxation began in space group C2/m with 9 atoms in the primitive cell, and didn't keep that symmetry.", "Spins are parallel out to 3.14 Å, and opposed in all of the Cr–Cr pairs at 3.26 Å and in all of the V–V pairs at 3.26 Å. The spins form (010) layers 1.4 to 1.9 Å apart, two up and two down.", "This is the lowest state found from 20 collinear starts. The list's distances and energies, per Cr or V atom, are from rougher runs with fewer k-points, on the structure to which parallel spins first relaxed. With the two compared states relaxed and with the full k-points, this state lies 13.8 meV per Cr or V atom below the state whose large Cr spins are parallel. The order that is lowest in the list ends 29 meV per Cr or V atom above this one. It seems to lack the change of structure that this one has. So that difference may be no coupling of the spins, and the pattern of the opposed spins is in doubt. The list leaves out further states, from +4.7 up.", "This order ends lower than in the list, after a relaxation that strains the crystal by up to 1.7% and shifts atoms by up to 0.27 Å.", "Parallel spins gain 18.0 meV per Cr or V atom by a distortion that changes the crystal's symmetry, to which an opposed order led, and the comparison allows for that.", "Calculated moments can open a gap as narrow as this crystal's in one that is really a metal, as r²SCAN's do in TaSe₂, though a real gap may also be wider."]}}